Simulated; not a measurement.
{"formula": "NbIr5", "space_group": "Cmmm", "property": "electric field gradients and quadrupole couplings", "method": {"name": "r²SCAN", "program": "dft", "known_error": "These runs use's own PAW data, which differ from the ground state's."}, "notes": ["The gradients are for atoms at rest. Vzz is the tensor's principal value of largest size. A coupling is the size of eQVzz/h, for the isotope's tabulated quadrupole moment Q (Stone, IAEA, INDC(NDS)-0833, 2021). A site's number counts its element's sites in the structure's order.", "Spin–orbit coupling is left out, which can move the gradients at and beside Ir. In our tests it moved some heavy elements' by next to nothing, and Bi's in Bi₂Se₃ by over half."], "caution": "Some of these results are doubtful; see the notes after them.", "structure": {"cell": {"a": 3.884, "b": 11.642, "c": 3.89}, "sites": [["Nb", "2a", 0, 0, 0], ["Ir", "2c", 0.5, 0, 0.5], ["Ir", "4i", 0, 0.3377, 0], ["Ir", "4j", 0, 0.1686, 0.5]], "relaxed_in": "r²SCAN", "starting_structure": "a calculated one from the Alexandria database"}, "values": {"sites": {"Nb": {"Vzz_1e21_V_per_m2": 2.97, "asymmetry": 0.22, "isotope": "93Nb", "quadrupole_coupling_size_MHz": 23.0, "highest_NQR_line_MHz": 3.82}, "Ir1": {"Vzz_1e21_V_per_m2": 5.66, "asymmetry": 0.68, "Vzz_axis": "along a", "isotope": "191Ir", "quadrupole_coupling_size_MHz": 112, "highest_NQR_line_MHz": 60.0}, "Ir2": {"Vzz_1e21_V_per_m2": 3.58, "asymmetry": 0.11, "Vzz_axis": "along b", "isotope": "191Ir", "quadrupole_coupling_size_MHz": 70.6, "highest_NQR_line_MHz": 35.4}, "Ir3": {"Vzz_1e21_V_per_m2": 2.94, "asymmetry": 0.05, "Vzz_axis": "along b", "isotope": "191Ir", "quadrupole_coupling_size_MHz": 58.0, "highest_NQR_line_MHz": 29.0}}}, "ground_state": {"method": "r²SCAN", "program": "dft", "energy_above_hull_meV_per_atom": 40, "magnetic_order": "none"}, "notes_on_the_results": {"notes": ["At Ir3, a coarser mesh of k-points changes the gradient by 5%.", "By Löwdin's projections in the DFT code, Ir1's d orbitals hold 7.86 electrons, and dxy + dx²−y² − (dxz + dyz)/2 − dz² is −0.06, with z along the axis of Vzz; Ir2's d orbitals hold 7.89 electrons, and dxy + dx²−y² − (dxz + dyz)/2 − dz² is −0.01, with z along the axis of Vzz; Ir3's d orbitals hold 7.89 electrons, and dxy + dx²−y² − (dxz + dyz)/2 − dz² is −0.01, with z along the axis of Vzz. These counts move charge from anions to cations, so they compare only between sites with like neighbours, and to about 0.03 electron. A positive imbalance makes Vzz more positive, but uneven p orbitals, which aren't counted, often outweigh it.", "The gradient at Ir1, Ir2 and Ir3 is less sure than the known error says.", "At Nb, a coarser mesh of k-points may change the gradient by up to a quarter, or by 0.04 × 10²¹ V/m² where it is small."]}, "run_times": {"this_property": ["r²SCAN single point with electric field gradients (6 atoms, 4,500 k-points): 2.7 min on 4 vCPUs (Intel Xeon).", "r²SCAN single point with electric field gradients on a coarser k-mesh as a check (6 atoms, 2,112 k-points): 21 s on 4 vCPUs (Intel Xeon).", "r²SCAN single point (6 atoms, 972 k-points): 13 s on 4 vCPUs (AMD EPYC).", "Together these used 13 vCPU-minutes."]}}